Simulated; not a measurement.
{"layers_of": "SiCl", "formula": "SiCl", "series": "Only the coverage changes.", "face": "Ir(111)", "about": "Part of a network of reactions for the thermal atomic layer deposition of Ir on itself. The slab was cut from the crystal at rev-vdW-DF2's lattice (a = 3.859 Å), and is 11.1 Å thick, with its lowest 67% of atoms held. In rev-vdW-DF2's tests of this slab with Cl, CO and an adatom, a finer k-mesh than the energies' moved an energy of adsorption by up to 0.02 eV (1.0%), a wider cell (where the site was the same) by 0.05 eV (2.3%), and more held layers by 0.06 eV (2.9%), where the percentages are of those energies' mean size.", "method": "Plane-wave PAW DFT in our DFT code. rev-vdW-DF2 made the structures and vibrations, from starts that learned potentials proposed, and r²SCAN+rVV10, optB88-vdW and RPBE are single points on those structures. optB88-vdW is close kin to rev-vdW-DF2, so their agreement shows little. RPBE has no dispersion, so it binds large fragments too weakly, to the slab and to each other. A star marks what is adsorbed. Energies are electronic, with no zero-point energy unless they say so. PET-MAD ran with D3 dispersion. The slab is Ir96, with its lowest 64 atoms held, in a cell of 1.03 nm² by 30 Å, with a dipole correction. Its k-mesh is 2×2 shifted for structures and 3×3 shifted for energies, which are extrapolated from a Gaussian smearing of 0.2 eV. Each energy had a search for lower electronic states. rev-vdW-DF2's also tested for a magnet, and the other methods have spin only where it found one. Each layer is the lowest that was found with every copy whole and touching the slab, and with no atom of the slab over about 1.8 Å from its site. It has to repeat with the cell, so an order that doesn't fit is missed. Copies may not come within bonding distance, of about 1.25 single bonds, except by metal, Si or B atoms, or as bare P. Nothing here tests a layer against breaking up, or against a compound of the film.", "known_errors": ["Against 9 binding energies of H, O and small molecules on Ru, Rh and Ir, derived from measurements, the mean absolute error was 0.33 eV (29% of the mean size) in rev-vdW-DF2, 0.49 (43%) in r²SCAN+rVV10, 0.33 (29%) in optB88-vdW and 0.29 (25%) in RPBE. In rev-vdW-DF2, all of them were too strong. RPBE's error is mostly that of NH₃ and two alkanes, which it binds too weakly or not at all. In rev-vdW-DF2, 7 differences between them of over 0.2 eV (0.61 on average) were 25% off, and 100% had the right sign. So rev-vdW-DF2 missed our pass mark (0.2 eV and 25%, with differences under 50% off and 85% right in sign). Trends between faces are barely tested. No measured case had a halogen, a precursor or a large ligand, or was on Mo or a compound.", "Against the 7 densest layers seen in vacuum on Ru and Rh, the mean absolute error was 0.10 of a layer (17% of the mean size) in rev-vdW-DF2, 0.14 (23%) in r²SCAN+rVV10, 0.10 (17%) in optB88-vdW and 0.08 (14%) in RPBE. Ours end where one more molecule binds by under 30 kT, partly at assumed temperatures, and Cl's and Br's were 56% and 31% too dense in rev-vdW-DF2, though slow sticking may limit the measured ones. Against 2 measured falls of binding with coverage on Ru, the mean absolute error was 0.18 eV (41% of the mean size) in rev-vdW-DF2, 0.15 (34%) in r²SCAN+rVV10, 0.18 (40%) in optB88-vdW and 0.07 (16%) in RPBE. So rev-vdW-DF2 met our pass mark (20% in the layers, and 0.2 eV and 50% in the falls). No measured case was of a large ligand, or on Mo or a compound.", "For 42 random fragments and faces, a search twice as long from another seed differed by 0.010 eV a copy on average over 216 counts (4% of their mean change with coverage), and 0.24 at worst, where no atom of the slab had moved by over 0.8 Å. Where one had, it was 0.037 eV a copy on average over 69 counts (11% of their mean change with coverage), and 0.23 at worst.", "In 54 random cases with no spin in the narrower cells, VASP's r²SCAN+rVV10 gave the changes in a copy's mean energy with coverage within 0.011 eV of this program's on average (2.4% of their mean size), and 0.05 eV at worst."], "search": "At each count the learned potential PET-MAD began 64 to 96 relaxations, of ordered and random arrangements and of changes to the lowest. Another learned potential also ranked the lowest, with short anneals. DFT relaxed up to 4 of each count, and a lower one may exist.", "reaction": "SiH4(g) + HCl(g) → SiCl* + 2.5 H2(g)", "how_to_read": "A further copy's energy is the mean for those added since the row before. Structures have z from the clean slab's highest atom. Only the last listed copy vibrates, with everything else still, and it needn't be a typical one.", "clean_face_in_rev-vdW-DF2": {"sides_Å": [[10.91, 0.0], [-5.46, 9.45]], "repeats_of_its_smallest_cell": 16, "work_function_eV": 5.75, "highest_atoms_Å": "Ir 0.00 0.00 -2.18; Ir -1.36 2.36 -2.18; Ir -2.72 4.72 -2.18; Ir -4.09 7.09 -2.18; Ir 2.73 0.00 -2.18; Ir 1.37 2.36 -2.18; Ir 0.00 4.72 -2.18; Ir -1.36 7.09 -2.18; Ir 5.46 0.00 -2.18; Ir 4.10 2.36 -2.18; Ir 2.73 4.72 -2.18; Ir 1.37 7.09 -2.18; Ir 8.19 0.00 -2.18; Ir 6.83 2.36 -2.18; Ir 5.46 4.72 -2.18; Ir 4.10 7.09 -2.18; Ir 0.01 1.57 0.00; Ir -1.35 3.93 0.00; Ir -2.72 6.29 0.00; Ir -4.08 8.66 0.00; Ir 2.74 1.57 0.00; Ir 1.38 3.93 0.00; Ir 0.01 6.29 0.00; Ir -1.35 8.66 0.00; Ir 5.47 1.57 0.00; Ir 4.11 3.93 0.00; Ir 2.74 6.29 0.00; Ir 1.38 8.66 0.00; Ir 8.20 1.57 0.00; Ir 6.83 3.93 0.00; Ir 5.47 6.29 0.00; Ir 4.11 8.66 0.00"}, "layers": [{"copies": 1, "per_nm²": 1.0, "each_further_copy_eV": {"rev-vdW-DF2": -3.06, "r²SCAN+rVV10": -3.35, "optB88-vdW": -2.97, "RPBE": -2.5, "range": "0.85 eV, 29% of their mean size (0.38 eV without RPBE)", "signs": "agree"}, "in_rev-vdW-DF2": {"copies_by_their_bonds": {"Si to 3 Ir": 1}, "bonds_to_the_slab_Å": {"Si–Ir": "2.33 to 2.34"}, "mean_bader_charge_e": 1.07, "work_function_eV": 5.62, "largest_move_of_a_slab_atom_Å": 0.12, "the_last_copy's_wavenumbers_cm-1": "61 62 232 238 244 624", "structure_Å": "Si 0.02 4.71 1.71; Cl 0.02 4.72 3.75"}}, {"copies": 2, "per_nm²": 1.9, "each_further_copy_eV": {"rev-vdW-DF2": -3.02, "r²SCAN+rVV10": -3.28, "optB88-vdW": -2.93, "RPBE": -2.43, "range": "0.85 eV, 29% of their mean size (0.35 eV without RPBE)", "signs": "agree"}, "mean_of_all_copies_eV": {"rev-vdW-DF2": -3.04, "r²SCAN+rVV10": -3.32, "optB88-vdW": -2.95, "RPBE": -2.46}, "in_rev-vdW-DF2": {"copies_by_their_bonds": {"Si to 3 Ir": 2}, "bonds_to_the_slab_Å": {"Si–Ir": "2.33 to 2.34"}, "to_the_nearest_other_copy_Å": "4.70", "mean_bader_charge_e": 1.07, "work_function_eV": 5.5, "largest_move_of_a_slab_atom_Å": 0.12, "the_last_copy's_wavenumbers_cm-1": "61 61 232 240 241 622", "structure_Å": "Si 0.00 4.73 1.72; Cl 0.02 4.71 3.76; Si 4.11 2.35 1.71; Cl 4.09 2.37 3.75"}}, {"copies": 3, "per_nm²": 2.9, "each_further_copy_eV": {"rev-vdW-DF2": -2.97, "r²SCAN+rVV10": -3.23, "optB88-vdW": -2.88, "RPBE": -2.35, "range": "0.88 eV, 31% of their mean size (0.35 eV without RPBE)", "signs": "agree"}, "mean_of_all_copies_eV": {"rev-vdW-DF2": -3.01, "r²SCAN+rVV10": -3.29, "optB88-vdW": -2.93, "RPBE": -2.42}, "in_rev-vdW-DF2": {"copies_by_their_bonds": {"Si to 3 Ir": 3}, "bonds_to_the_slab_Å": {"Si–Ir": "2.33 to 2.34"}, "to_the_nearest_other_copy_Å": "4.65 to 4.66", "mean_bader_charge_e": 1.07, "work_function_eV": 5.41, "largest_move_of_a_slab_atom_Å": 0.11, "the_last_copy's_wavenumbers_cm-1": "60 61 231 238 246 620", "structure_Å": "Si 8.19 -0.01 1.72; Cl 8.21 -0.05 3.76; Si 6.85 7.09 1.72; Cl 6.79 7.09 3.76; Si 2.76 4.70 1.72; Cl 2.77 4.74 3.76"}}, {"copies": 4, "per_nm²": 3.9, "each_further_copy_eV": {"rev-vdW-DF2": -2.91, "r²SCAN+rVV10": -3.22, "optB88-vdW": -2.82, "RPBE": -2.21, "range": "1.01 eV, 36% of their mean size (0.40 eV without RPBE)", "signs": "agree"}, "mean_of_all_copies_eV": {"rev-vdW-DF2": -2.99, "r²SCAN+rVV10": -3.27, "optB88-vdW": -2.9, "RPBE": -2.37}, "in_rev-vdW-DF2": {"copies_by_their_bonds": {"Si to 3 Ir": 4}, "bonds_to_the_slab_Å": {"Si–Ir": "2.30 to 2.36"}, "to_the_nearest_other_copy_Å": "3.44 to 3.97", "mean_bader_charge_e": 1.08, "work_function_eV": 5.25, "largest_move_of_a_slab_atom_Å": 0.21, "the_last_copy's_wavenumbers_cm-1": "74 84 237 254 270 629", "structure_Å": "Si -1.18 7.18 1.77; Cl -1.01 7.25 3.80; Si 2.71 4.74 1.72; Cl 2.70 4.74 3.77; Si 6.85 2.14 1.76; Cl 6.84 1.97 3.79; Si 6.69 5.58 1.84; Cl 6.56 5.66 3.87"}}, {"copies": 5, "per_nm²": 4.8, "each_further_copy_eV": {"rev-vdW-DF2": -2.84, "r²SCAN+rVV10": -3.07, "optB88-vdW": -2.77, "RPBE": -2.15, "range": "0.92 eV, 34% of their mean size (0.30 eV without RPBE)", "signs": "agree"}, "mean_of_all_copies_eV": {"rev-vdW-DF2": -2.96, "r²SCAN+rVV10": -3.23, "optB88-vdW": -2.88, "RPBE": -2.33}, "in_rev-vdW-DF2": {"copies_by_their_bonds": {"Si to 3 Ir": 5}, "bonds_to_the_slab_Å": {"Si–Ir": "2.31 to 2.36"}, "to_the_nearest_other_copy_Å": "3.44 to 3.97", "mean_bader_charge_e": 1.07, "work_function_eV": 5.19, "largest_move_of_a_slab_atom_Å": 0.21, "the_last_copy's_wavenumbers_cm-1": "59 64 230 237 245 615", "structure_Å": "Si 1.55 2.46 1.77; Cl 1.71 2.54 3.81; Si 5.44 0.01 1.73; Cl 5.42 0.02 3.78; Si 4.10 6.88 1.77; Cl 4.11 6.70 3.81; Si 9.42 0.86 1.84; Cl 9.29 0.94 3.87; Si 8.17 4.73 1.73; Cl 8.15 4.75 3.78"}}, {"copies": 7, "per_nm²": 6.8, "each_further_copy_eV": {"rev-vdW-DF2": -2.71, "r²SCAN+rVV10": -2.96, "optB88-vdW": -2.63, "RPBE": -1.86, "range": "1.10 eV, 43% of their mean size (0.33 eV without RPBE)", "signs": "agree"}, "mean_of_all_copies_eV": {"rev-vdW-DF2": -2.89, "r²SCAN+rVV10": -3.15, "optB88-vdW": -2.81, "RPBE": -2.19}, "in_rev-vdW-DF2": {"copies_by_their_bonds": {"Si to 3 Ir": 7}, "bonds_to_the_slab_Å": {"Si–Ir": "2.28 to 2.38"}, "to_the_nearest_other_copy_Å": "3.14 to 3.49", "mean_bader_charge_e": 1.06, "work_function_eV": 5.03, "largest_move_of_a_slab_atom_Å": 0.25, "the_last_copy's_wavenumbers_cm-1": "82 83 230 251 289 618", "structure_Å": "Si 1.37 2.19 1.78; Cl 1.37 2.04 3.82; Si 6.67 7.22 1.76; Cl 6.53 7.38 3.80; Si 1.41 5.67 1.80; Cl 1.50 5.80 3.84; Si 8.44 0.08 1.78; Cl 8.63 0.16 3.82; Si 5.32 3.25 1.85; Cl 5.17 3.38 3.88; Si -2.51 4.61 1.81; Cl -2.24 4.44 3.83; Si -0.19 9.31 1.83; Cl -0.47 9.17 3.85"}}, {"copies": 8, "per_nm²": 7.8, "each_further_copy_eV": {"rev-vdW-DF2": -2.52, "r²SCAN+rVV10": -2.85, "optB88-vdW": -2.4, "RPBE": -1.47, "range": "1.38 eV, 60% of their mean size (0.45 eV without RPBE)", "signs": "agree"}, "mean_of_all_copies_eV": {"rev-vdW-DF2": -2.84, "r²SCAN+rVV10": -3.11, "optB88-vdW": -2.76, "RPBE": -2.1}, "in_rev-vdW-DF2": {"copies_by_their_bonds": {"Si to 3 Ir": 8}, "bonds_to_the_slab_Å": {"Si–Ir": "2.29 to 2.34"}, "to_the_nearest_other_copy_Å": "3.33", "mean_bader_charge_e": 1.06, "work_function_eV": 4.85, "largest_move_of_a_slab_atom_Å": 0.18, "the_last_copy's_wavenumbers_cm-1": "90 101 233 264 280 616", "structure_Å": "Si 8.35 4.63 1.81; Cl 8.50 4.55 3.85; Si 0.16 9.36 1.81; Cl 0.31 9.27 3.85; Si 4.26 6.99 1.81; Cl 4.40 6.91 3.85; Si 1.24 5.59 1.83; Cl 1.10 5.66 3.87; Si 5.33 3.22 1.83; Cl 5.20 3.30 3.87; Si -2.86 7.95 1.83; Cl -2.99 8.03 3.87; Si 9.42 0.86 1.83; Cl 9.29 0.94 3.87; Si 1.53 2.27 1.81; Cl 1.68 2.18 3.85"}}, {"copies": 9, "per_nm²": 8.7, "each_further_copy_eV": {"rev-vdW-DF2": -1.07, "r²SCAN+rVV10": -1.23, "optB88-vdW": -0.88, "RPBE": 0.05, "range": "1.28 eV, 159% of their mean size (0.35 eV without RPBE)", "signs": "differ, but only by RPBE's"}, "mean_of_all_copies_eV": {"rev-vdW-DF2": -2.64, "r²SCAN+rVV10": -2.9, "optB88-vdW": -2.55, "RPBE": -1.86}, "in_rev-vdW-DF2": {"copies_by_their_bonds": {"Si to 3 Ir": 9}, "bonds_to_the_slab_Å": {"Si–Ir": "2.25 to 2.39"}, "to_the_nearest_other_copy_Å": "3.04 to 3.17", "mean_bader_charge_e": 1.05, "work_function_eV": 4.78, "largest_move_of_a_slab_atom_Å": 0.44, "the_last_copy's_wavenumbers_cm-1": "102 103 229 255 292 611", "structure_Å": "Si 9.26 2.18 1.77; Cl 8.83 1.92 3.75; Si 6.83 5.25 1.85; Cl 6.84 5.01 3.88; Si 1.38 2.04 1.89; Cl 1.38 1.84 3.92; Si 1.38 7.44 1.77; Cl 1.38 7.94 3.75; Si -0.26 4.87 1.89; Cl -0.43 4.97 3.93; Si 4.42 2.18 1.77; Cl 4.85 1.93 3.76; Si 3.01 4.88 1.89; Cl 3.19 4.98 3.92; Si -2.50 8.00 1.85; Cl -2.28 8.12 3.88; Si 5.25 8.00 1.85; Cl 5.04 8.12 3.88"}}, {"copies": 10, "per_nm²": 9.7, "each_further_copy_eV": {"rev-vdW-DF2": -0.16, "r²SCAN+rVV10": -0.46, "optB88-vdW": 0.1, "RPBE": 1.08, "range": "1.54 eV, 342% of their mean size (0.56 eV without RPBE)", "signs": "differ"}, "mean_of_all_copies_eV": {"rev-vdW-DF2": -2.4, "r²SCAN+rVV10": -2.66, "optB88-vdW": -2.28, "RPBE": -1.57}, "in_rev-vdW-DF2": {"copies_by_their_bonds": {"Si to 3 Ir": 10}, "bonds_to_the_slab_Å": {"Si–Ir": "2.27 to 2.39"}, "to_the_nearest_other_copy_Å": "2.83 to 3.16", "contacts_of_bonding_length_between_copies": {"Si–Si": 4}, "mean_bader_charge_e": 1.04, "work_function_eV": 4.57, "largest_move_of_a_slab_atom_Å": 0.46, "the_last_copy's_wavenumbers_cm-1": "129 216 227 264 315 606", "structure_Å": "Si 7.05 5.19 1.89; Cl 7.13 5.00 3.93; Si 4.20 2.34 1.80; Cl 4.35 2.36 3.83; Si 1.41 7.18 1.80; Cl 1.51 7.29 3.82; Si 1.38 2.23 1.85; Cl 1.39 1.90 3.87; Si -0.10 4.78 1.84; Cl -0.38 4.96 3.87; Si 6.81 0.76 1.79; Cl 6.73 0.72 3.81; Si 3.88 5.37 1.89; Cl 3.79 5.33 3.93; Si -2.46 8.02 1.84; Cl -2.18 8.19 3.86; Si 5.32 8.21 1.88; Cl 5.19 8.37 3.92; Si -1.46 2.29 1.81; Cl -1.66 2.18 3.83"}}, {"copies": 11, "per_nm²": 10.7, "each_further_copy_eV": {"rev-vdW-DF2": 0.18, "r²SCAN+rVV10": 0.53, "optB88-vdW": 0.23, "RPBE": 1.5, "range": "1.32 eV, 216% of their mean size (0.35 eV without RPBE)", "signs": "agree"}, "mean_of_all_copies_eV": {"rev-vdW-DF2": -2.16, "r²SCAN+rVV10": -2.37, "optB88-vdW": -2.05, "RPBE": -1.29}, "in_rev-vdW-DF2": {"copies_by_their_bonds": {"Si to 3 Ir": 7, "Si to 2 Ir": 2, "no bond to the slab": 1, "Cl to 1 Ir; Si to 3 Ir": 1}, "bonds_to_the_slab_Å": {"Cl–Ir": "2.77", "Si–Ir": "2.30 to 2.98"}, "to_the_nearest_other_copy_Å": "2.31 to 3.06", "contacts_of_bonding_length_between_copies": {"Si–Si": 11}, "mean_bader_charge_e": 0.77, "work_function_eV": 5.2, "largest_move_of_a_slab_atom_Å": 0.2, "the_last_copy_is_bonded": "Si to 3 Ir", "the_last_copy's_wavenumbers_cm-1": "146 188 200 302 388 496", "structure_Å": "Si 0.07 4.67 1.84; Cl 0.08 4.66 3.89; Si 2.74 3.11 1.82; Cl 2.74 3.12 3.85; Si 6.36 7.32 2.10; Cl 5.27 7.84 3.84; Si -2.72 6.31 3.09; Cl -2.72 6.29 5.18; Si -0.88 7.32 2.11; Cl 0.21 7.84 3.85; Si 5.41 4.68 1.84; Cl 5.40 4.66 3.88; Si 6.68 0.87 1.86; Cl 5.66 1.41 3.57; Si 2.74 8.39 2.06; Cl 2.74 6.37 2.76; Si -2.72 9.50 1.85; Cl -2.72 9.45 3.90; Si 9.71 0.87 1.86; Cl 10.73 1.41 3.57; Si 8.20 4.22 2.10; Cl 8.20 3.04 3.82"}}], "denser_layers": "The search stopped once further copies bound over 3.5 eV more weakly than a lone one on PET-MAD. The last rows may lie past any real saturation.", "lower_structures": ["In rev-vdW-DF2, with 11 in the cell, a start in which a copy broke up ended 1.13 eV a cell lower, so that layer is at best metastable."], "whether_the_methods_agree_on_further_copies": {"margin_eV": 0.05, "on_each_member's_sign": {"agree": 8, "disagree": 2}, "on_each_pair's_order": {"agree": 42, "disagree": 0, "too_close_to_tell": 3}}, "run_times": ["a search for a fragment's layers with the learned potential PET-MAD (118 atoms): 2,107 s on 16 vCPUs (AMD EPYC).", "anneals by molecular dynamics, and relaxations with a learned potential, and not DFT, 10 runs (98 to 118 atoms): 46 to 125 s each on one shared H100.", "relaxations with a learned potential, and not DFT, 10 runs (98 to 118 atoms): 1 to 3 s each on one shared H100.", "rev-vdW-DF2 relaxation of a slab in our DFT code, 40 runs (96 to 118 atoms): 58 to 339 s each on 16 vCPUs (AMD EPYC, Intel Xeon).", "rev-vdW-DF2 single point on a slab in our DFT code, with a search for lower electronic states, 12 runs (96 to 118 atoms): 37 to 763 s each on 16 vCPUs (AMD EPYC).", "r²SCAN+rVV10 single point on a slab in our DFT code, with a search for lower electronic states, 11 runs (96 to 118 atoms): 227 to 296 s each on 16 vCPUs (AMD EPYC).", "optB88-vdW single point on a slab in our DFT code, with a search for lower electronic states, 11 runs (96 to 118 atoms): 59 to 115 s each on 16 vCPUs (AMD EPYC, Intel Xeon).", "RPBE single point on a slab in our DFT code, with a search for lower electronic states, 11 runs (96 to 118 atoms): 51 to 68 s each on 16 vCPUs (AMD EPYC).", "rev-vdW-DF2 force constants of an adsorbate by finite differences in our DFT code, 10 runs (98 to 118 atoms): 241 to 377 s each on 16 vCPUs (AMD EPYC)."]}